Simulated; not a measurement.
{"formula": "Ti4IrBi2", "space_group": "I4/mcm", "property": "electric field gradients and quadrupole couplings", "method": {"name": "r²SCAN", "program": "dft", "known_error": "These runs use the DFT code's usual PAW data, as the ground state did."}, "notes": ["Spin–orbit coupling is left out, which can move the gradients at and beside Ir and Bi. In our tests it moved some heavy elements' by next to nothing, and Bi's in Bi₂Se₃ by over half.", "The remaining notes are on the crystal's structure and ground state.", "r²SCAN can give a metal moments that are too large, or that the real one lacks, and can choose the wrong order."], "caution": "Some of these results are doubtful; see the notes after them.", "values": {"sites": {"Ti": {"Vzz_1e21_V_per_m2": 3.2, "asymmetry": 0.36, "isotope": "49Ti", "quadrupole_coupling_size_MHz": 19.1, "highest_NQR_line_MHz": 4.05}, "Ir": {"Vzz_1e21_V_per_m2": -10.8, "asymmetry": 0.23, "isotope": "191Ir", "quadrupole_coupling_size_MHz": 214, "highest_NQR_line_MHz": 108}, "Bi": {"Vzz_1e21_V_per_m2": 22.6, "asymmetry": 0.31, "Vzz_axis": "along c", "isotope": "209Bi", "quadrupole_coupling_size_MHz": 230, "highest_NQR_line_MHz": 38.1}}}, "structure": {"cell": {"a": 10.585, "c": 5.13}, "sites": [["Ti", "16k", 0.0839, 0.2009, 0], ["Ir", "4a", 0, 0, 0.25], ["Bi", "8h", 0.1415, 0.6415, 0]], "relaxed_in": "r²SCAN", "starting_structure": "a guess, made by putting other elements into another crystal's structure, and relaxing or resizing it with learned potentials"}, "ground_state": {"method": "r²SCAN", "program": "dft", "energy_above_hull_meV_per_atom": 0, "magnetic_order": "antiferromagnetic"}, "notes_on_the_results": {"notes": ["The gradients are for atoms at rest. Vzz is the tensor's principal value of largest size. A coupling is the size of eQVzz/h, for the isotope's tabulated quadrupole moment Q (Stone, IAEA, INDC(NDS)-0833, 2021, and for Bi arXiv:2503.19488).", "By Löwdin's projections in the DFT code, Bi's p orbital along the axis of Vzz holds 1.27 electrons, and the two across it 1.29 each on average. These counts move charge from anions to cations, so they compare only between sites with like neighbours, and to about 0.03 electron. In our tests an imbalance of under 0.2 electron followed the gradient poorly.", "The gradient at Ir is less sure than the known error says.", "At Ti and Ir, a coarser mesh of k-points may change the gradient by up to a quarter, or by 0.04 × 10²¹ V/m² where it is small.", "The gradients are those of the magnetic state, whose order, uneven filling of the orbitals or slight distortion can give a site a gradient or an asymmetry that the structure's symmetry forbids. Where it makes a site's atoms differ, the largest is given. Vzz runs from +3.10 to +3.20 at Ti. An NQR line leaves out the hyperfine field of that order, which would split it.", "The remaining notes are on the crystal's structure and ground state.", "In its magnetic order, a distortion shifts atoms by up to 0.02 Å, which is averaged out in the structure that is given."]}, "run_times": {"this_property": ["r²SCAN single point with electric field gradients (14 atoms, 648 k-points, spin-polarised): 2.3 min on 16 vCPUs (Intel Xeon).", "r²SCAN single point with electric field gradients on a coarser k-mesh as a check (14 atoms, 320 k-points, spin-polarised): 6.1 min on 4 vCPUs (Intel Xeon).", "r²SCAN single point (14 atoms, 320 k-points, spin-polarised): 2.2 min on 16 vCPUs (AMD EPYC).", "Together these used 96 vCPU-minutes."]}}